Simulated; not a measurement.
{"formula": "Pt5Al2Si", "space_group": "Pbam", "property": "orbital make-up of the electronic states", "method": {"name": "r²SCAN, with Löwdin's projections of the states", "program": "our DFT code", "known_error": "In our tests on 61 crystals, our DFT code and VASP agreed within 0.05 eV on a centre and 1 point on a share nine times in ten, but another choice of orbitals often changes a share by 10 to 60% of itself, and typically moves a centre by 0.1 eV, or by 0.3 for an early metal's d and 0.7 for a metal's p."}, "notes": ["Our DFT code projects the states on free atoms' orbitals, made orthogonal by Löwdin's method, and our own script averages over energy, so counts and shares are approximate.", "A shell's centre is the mean energy of the middle 80% of its filled states, over all its element's atoms, and its marks are the means around their 10% and 90% points. Its count includes its share of the bonds, so a formally empty shell has one too.", "Energies are from the Fermi level, and states are counted down to −12 eV, or −17 for Al 3p and Si 3p. A shell may have gaps between its marks, so its centre is a mean and needn't be a level. Weight in a distant band can pull a mark far out, and the centre too.", "Densities of states are of both spins, and are converged to about 5%, except beside narrow peaks and in dips. Those at the Fermi level are averaged over about 0.1 eV, so beside a steep edge they take in its tail.", "The rest of the states lies in shells that aren't named, such as most elements' outer s, or in no orbital, as between the atoms. Most metals' empty p shells aren't projected on, so their neighbours' counts and shares take in part of that weight.", "These states are calculated without spin–orbit coupling, which would split Pt 5d."], "values": {"filled_shells": {"Pt 5d": {"electrons_per_atom": 9.0, "centre_eV": -4.27, "lower_mark_eV": -6.9, "upper_mark_eV": -1.9}, "Al 3p": {"electrons_per_atom": 2.2, "centre_eV": -5.22, "lower_mark_eV": -9.1, "upper_mark_eV": -1.1}, "Si 3p": {"electrons_per_atom": 2.7, "centre_eV": -5.89, "lower_mark_eV": -8.8, "upper_mark_eV": -2.0}}, "states_at_the_fermi_level_per_eV_per_atom": 0.37, "mean_states_per_eV_per_atom_in_ranges_from_the_fermi_level": {"−1.5 to 0 eV": 0.31, "−0.3 to 0 eV": 0.38, "0 to 0.3 eV": 0.35, "0 to 1.5 eV": 0.31}, "shares_at_the_fermi_level_percent": {"Pt 5d": 55, "Al 3p": 21, "Si 3p": 6, "the rest": 18}, "states_at_the_fermi_level_per_eV_per_atom_of_its_element": {"Pt 5d": 0.32, "Al 3p": 0.3, "Si 3p": 0.18}}, "structure": {"cell": {"a": 5.465, "b": 10.671, "c": 3.981}, "sites": [["Pt", "2a", 0, 0, 0], ["Pt", "4g", 0.0791, 0.2783, 0], ["Pt", "4h", 0.1936, 0.5964, 0.5], ["Al", "4h", 0.1519, 0.8504, 0.5], ["Si", "2c", 0, 0.5, 0]], "relaxed_in": "r²SCAN", "starting_structure": "a calculated one from the Alexandria database"}, "ground_state": {"method": "r²SCAN", "program": "our DFT code", "energy_above_hull_meV_per_atom": 100, "magnetic_order": "none"}, "notes_on_the_results": {"notes": ["Within 1.5 eV of the Fermi level the density of states, per eV and atom and averaged over about 0.1 eV, is highest (0.55) at the lower end of that range. Within 1.5 eV of the Fermi level it is lowest (0.15) at −0.70 eV."]}, "run_times": {"this_property": ["Our DFT code, r²SCAN single point with density of states (16 atoms, 252 k-points, 1,224-point k-mesh for the density of states): 96 s on 16 vCPUs (Intel Xeon)."]}}